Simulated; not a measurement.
{"film": "amorphous Ga–Zn oxide (Ga:Zn = 1:1)", "defect": "one added F", "series": "Added F atoms in amorphous Ga–Zn oxide (Ga:Zn = 1:1), from site to site", "method": "Plane-wave PAW DFT in our DFT code, at the one k-point (¼, ¼, ¼) and at the film's own fixed lattice. r²SCAN found the structures, with the middle of a smooth cutoff at 330 eV in the searches and then at 540 eV. HSE06, DD-PBE0 and HISS are single points at those structures, at 510 eV. DD-PBE0 has 1/ε∞ = 0.306 of exact exchange, by the film's calculated ε∞, and HISS is a double range-separated hybrid. An even number of electrons was relaxed without spin, and then tested for a lower magnetic state in r²SCAN, but not in the hybrids. \"HSE06, relaxed\" is no single point, but has each structure converged again in HSE06. At each charge DFT relaxed starting structures about the site. Where a first round of those gave a form of the wanted sort, with an even number of electrons, a learned potential proposed more. The lowest form of that sort was taken, which needn't be the lowest in the cell. Where hops were searched, it then settled, step by step, into any lower minimum that it reaches with its charge kept, either over less than 0.2 eV or, if that minimum is no hop away, by a way no higher than its lowest hop. The film wasn't annealed about it. Only the ion F⁻ was searched, between the film's atoms or in the place of an O that it pushes out. The first starts lay within about 3.5 Å of the chosen O, and were followed wherever they relaxed to. A formation energy has the Fermi level at the same method's conduction edge, counts F from ½F₂ at rest, and has Kumagai and Oba's correction for a charge's images. The edges are from a 2×2×2 mesh through Γ. Electrons that spread over more than a quarter of the atoms are the band's, and give no value. Atoms' charges and spins, lengths and harmonic wavenumbers are r²SCAN's, the last with all but the defect's own atoms held. A free energy adds the ideal gases, those atoms' modes and an O₂'s spin states, less the chosen O's three modes for each O of the film that those atoms include or replace, and no other change in the film's vibrations or edges. To see whether the glass itself had relaxed, each of r²SCAN's forms was undone and relaxed, which can miss a gain. A form one hop away wasn't, and may include one. It's the end of a hop that was recorded, and others may end lower. In, Ga and Zn count as bonded to O, F or N within 2.65, 2.35 and 2.5 Å, and to Cl within 0.35 more. Two anions are bonded within 2.1 Å, or 2.3 with Cl. A metal's count of O leaves out an added O₂. Its bond to O is broken or made if it passes that length by 0.15 Å on both sides. Coordinates are in Å from the middle of the defect's anions, or from the O that has most of a lone hole, as are a form's distances to the chosen site and to other forms. The film's change leaves out any atom that is added or taken out, with its bonds.", "film's_making": "The film is modelled by 8 cubic, periodic and stoichiometric cells of 162 atoms, with no surface and no hydrogen of their own. A learned potential cooled each from a melt, at 10 K/ps from 1,900 to 700 K, at no pressure. r²SCAN relaxed the cells to zero pressure, though a cube keeps a shear stress of about 1 GPa, and aged them: it put a vacancy (neutral, and +2) or a proton at each O, or a hydride beside each metal atom, relaxed, undid that and relaxed again, and kept any form that was over 0.04 eV lower with no O–O or metal–metal bond. A wider search can still find lower ones. A sputtered or ALD film isn't made so, and its structure may differ.", "known_errors": "At 30 sites of ten such defects in three compositions, r²SCAN's search was repeated with up to twice the starts and other random shakes. Of their 55 forms, 51 kept their energy within 0.05 eV. The other four differed by 0.3 to 0.5 eV (20 to 35% of r²SCAN's mean gap), two each way, so a search can miss a lower form. In cells four times as large, relaxed again in r²SCAN at the lower cutoff and with no new search, 55 formation energies moved by 0.13 eV, and 39 levels by 0.12 (root mean squares; both about 9% of that gap). Those of charged added O, of two holes and of two trapped electrons moved by up to 0.5. At the same structures, 16 r²SCAN levels differed in VASP by 0.04 eV, and 47 formation energies by 0.08 (root mean squares; 3 and 6% of that gap).", "lab_check": "No energy or level of this defect in an amorphous film was compared with a measurement, so those and their trends with composition are unchecked. In crystals, the enthalpies of making ZnF₂ and GaF₃ from their metals' oxides and F₂, with O₂ given off, were compared with measured ones, at 298 K and with r²SCAN's harmonic modes. HSE06's were 2.5% off (0.05 eV for each F; a root mean square), within our bar of 0.2 eV, r²SCAN's and DD-PBE0's 3%, and HISS's 6%. HSE06's gap of amorphous InGaZnO₄ is 21% under measured ones, and DD-PBE0's and HISS's are 8 to 9% over.", "cell": {"atoms": "Ga36 Zn36 O90", "side_Å": 12.7, "film's_density_g/cm³": 5.17}, "site": "cell 5, site 101, an O that was chosen at random, apart from its cell's others", "cell's_gap_eV": {"r²SCAN": 1.92, "HSE06": 3.17, "DD-PBE0": 4.44, "HISS": 4.1, "HSE06, relaxed": 3.19}, "calculated_static_permittivity_in_the_correction": 10.8, "charges": [{"charge": "−1", "starting_structures": "45", "it_is": "a fluoride ion", "its_anions": [{"atom": "F", "its_metals_(and_how_many_O_each_has)": "Zn at 1.94 Å (3 O), Zn at 1.99 Å (4 O)", "Bader_charge_e": -0.8}], "from_the_chosen_site_Å": 3.01, "film's_change": {"furthest_move": "Zn by 1.17 Å", "move_over_0.5_Å": "1 Zn and 2 O", "bonds_broken": "2 Zn–O", "bonds_made": "4 Zn–O"}, "atoms_within_3.5_Å_xyz": "F 0.00 0.00 0.00; Zn -1.19 -0.84 -1.27; Zn 1.69 -0.05 1.07; Ga -1.69 1.96 -0.70; O 0.39 0.76 2.55; O -0.11 2.68 -0.18; O -2.24 -1.71 0.46; O -1.80 0.80 -2.13; Ga 0.10 2.44 1.64; O 2.69 1.22 -0.02; O -0.24 -2.35 -1.79; O -2.67 1.29 0.69; O 2.56 -1.76 0.71; Ga -3.12 -0.35 1.31; O 0.15 -3.23 1.30", "its_own_atoms'_wavenumbers_cm⁻¹": [459, 210, 154], "formation_energy_eV": {"r²SCAN": -3.64, "HSE06": -3.72, "DD-PBE0": -4.34, "HISS": -4.38, "HSE06, relaxed": -3.73}, "of_which_the_images'_correction_in_r²SCAN_eV": 0.11, "to_add_for_a_free_energy_eV": {"against": "1 bar of F₂", "100 °C": 0.31}}], "notes": ["At charge −1, this is the form into which it settled while its hops were searched, 0.16 eV under the first search's lowest in r²SCAN.", "At charge −1, the film doesn't go back once the defect is undone, but in r²SCAN stays 0.15 eV over where it began."], "note_on_the_runs": "A run of rough relaxations has up to four, with the time of all and the steps of the longest.", "run_times": ["rough r²SCAN relaxations of a search, in our DFT code, 15 runs (162 to 163 atoms): 54 to 1,427 s each on 4 vCPUs (AMD EPYC, Intel Xeon).", "relaxations with a learned potential, and not DFT (163 atoms): 7 s on one shared H100.", "r²SCAN relaxation and single point, in our DFT code, 4 runs (162 to 163 atoms): 181 to 593 s each on 8 vCPUs (AMD EPYC, Intel Xeon).", "single points in HSE06, DD-PBE0, HISS, with the search for lower states, in our DFT code, 3 runs (162 to 163 atoms): 37 to 49 s each on one H100.", "HSE06 relaxation and single point, in our DFT code, 3 runs (162 to 163 atoms): 20 to 22 s each on one H100.", "r²SCAN force constants by finite differences, in our DFT code, 3 runs (162 to 163 atoms): 154 to 264 s each on 8 vCPUs (AMD EPYC, Intel Xeon).", "the molecule F₂ in each method, with its modes, in our DFT code (2 atoms): 326 s on 8 vCPUs (Intel Xeon).", "single points in r²SCAN, HSE06, DD-PBE0, HISS, with the search for lower states, in our DFT code (162 atoms): 117 s on one H100.", "single points in HSE06, with the search for lower states, in our DFT code (162 atoms): 39 s on one H100."]}